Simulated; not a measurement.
{"title": "Br₂ splitting its Br–Br bond, from starts over InBr₂ and P, on bare InP(110) (after 2 Br₂)", "sort": "a cation's further halogenation", "process": "chemical etching, by neutral molecules or atoms in a vacuum, with no ions, light or solvent", "equation": "*InBr₂ + Br₂(g) → *InBr₂–Br + Br (on 1 P), where Br65 is shared with In51", "notation": "A star marks an atom that is bound to the rest of the solid, a dot a dangling bond, and (g) one molecule or atom in the gas. A cation is written with every halogen that touches it, shared ones included, and without its other anions, so that isn't its valence.", "surface": "bare InP(110). The surface had already been through *In + *P + Br₂(g) → *In–Br + *P–Br. Then came *InBr + *P + Br₂(g) → *InBr–Br + *P–Br. Each earlier step gave the lowest such product that a search found, whatever its barrier. A freer search of one of those steps ended with another bond broken, and the search for this step didn't start from that form, whatever its energy.", "molecules": ["Br₂, bromine"], "series": [{"series": "A molecule parts over two of the surface's atoms (the etchant: Br₂; the proton's relay: none; the earlier steps: 2 × Br₂ on one cation; the atoms to which its halves are drawn: a cation and P)", "what_changes": "the surface and its site", "here": "bare InP(110); In and P"}, {"series": "A molecule parts over two of the surface's atoms (the etchant: Br₂; the proton's relay: none; the surface: bare InP(110); the atoms to which its halves are drawn: In and P; the earlier steps' gas: Br₂)", "what_changes": "the number of earlier steps on that atom", "here": "2"}, {"series": "A molecule parts over two of the surface's atoms (the etchant: X₂; the proton's relay: none; the surface: bare InP(110); the earlier steps: 2 × X₂ on one In; the atoms to which its halves are drawn: In and P)", "what_changes": "the halogen X", "here": "Br"}], "method": {"slab": "The slab was cut from the bulk crystal, with 5 atomic layers and a bare, relaxed back. The lowest 2 are held. For this record DFT relaxed all but the 24 held atoms of the slab's 64 (In₃₀P₃₀Br₄), in a periodic cell of 12.49 by 11.77 Å at 90° (1.47 nm²) that is 27.5 Å high.", "dft": "Plane-wave PAW DFT, with a cutoff of 510 eV (around which the plane waves fade out), a 2×2 mesh of k-points shifted from Γ by 0.5 and 0.5 of a step, Gaussian smearing of 0.01 eV and a dipole correction. Each gas is one molecule in a box, at the same cutoff. Structures were converged on r²SCAN+rVV10's own forces, to 0.03 eV/Å unless a doubt says otherwise, by our optimiser, in which a learned potential only chooses the next point. Each energy is then a single point with a search for lower electronic states, magnetic ones included. The values in HSE06-D3(BJ), rev-vdW-DF2 and RPBE are such single points on r²SCAN+rVV10's structures, and not those methods' own minima or saddles. RPBE has no dispersion term, so can put a state that dispersion binds, as it does a large adsorbed molecule, far too high.", "search": "Paths were searched with the potential PET-MAD (PET-MAD-S 1.6, learned from r²SCAN without spin), with D3(BJ) added. From 3 choices of reacting atoms it relaxed 103 poses with the bonds half made, tried to climb from 13 of them to saddles, and drove the bonds from 26 other starts, and found 25 paths, repeats included. One of the lowest paths was then tried in DFT. Each saddle has a negative curvature in DFT, and was followed down on both sides. A lower path, or another reaction altogether, may exist. Any barrier between the gas and the path's start wasn't searched for in DFT. Beside those counts, a second search from 26 new starts, with another learned potential, offered DFT no further path. ", "zero_point_terms": "They are harmonic, from the vibrations of 11 atoms at and around the reacting bonds, with all the others held.", "warnings": "The optimiser's points go through the program's interface for dynamics, which can warn of a trajectory's energy whenever the search jumps to an unrelated structure. A real change of electronic state at a given structure shows against its single point, and is then listed as a doubt."}, "known_errors": ["This sort of step hasn't been checked against measurements. Where 17 saddles from the same search were set against experiments, mostly for small molecules on silicon and metals, r²SCAN+rVV10's energy from the gas was off by 0.38 eV on average (70% of their mean size), and too low in 16.", "In a random 44 steps with a whole barrier, a harder search from another seed moved that by a mean 0.04 eV (3%), and lowered no highest saddle by over 0.05 eV, but in two it found only a barrier 0.3 or 0.5 eV (5 or 48%) higher. Of eight with a partial or stray path, it lowered one by 1.05 eV (75% of those barriers' mean). Of 11 with no barrier, it gave a saddle in one. ", "Energies are electronic ones, extrapolated to no smearing, with no zero-point, thermal or entropy terms and no spin–orbit coupling. They hold for this slab and coverage, and the slab's size wasn't varied for this case.", "A surface that earlier steps prepared may not be in its lowest form. "], "doubts": ["In this step both of the molecule's halves form new bonds. A step in which one atom is taken and the rest escapes as a radical wasn't searched, and may be easier.", "Some of these results are doubtful; see the notes after them."], "reacting_bonds": {"mechanism_searched": "The molecule's Br goes to In. Its other Br is drawn towards P, but may end elsewhere.", "site_and_mechanism": "over two atoms that aren't bonded", "bonds_to_form": ["In49–Br65"], "bonds_to_break": ["Br65–Br66"], "pairs_that_the_search_drew_together": ["P43–Br66"]}, "outcome": "Two saddles were found on the path. On the way other bonds change, and later change back (in intermediate 1, In49–Br66 formed). On its path the gas has already split at other atoms by intermediate 1, at -3.11 eV in r²SCAN+rVV10, and the way on to the named cation is uphill. At saddle 1 the Br₂ is still whole and only moves, and it then splits with no further barrier. ", "values": [{"quantity": "barrier", "definition": "The energy of saddle 2 less that of intermediate 1. It's the path's largest rise from a minimum to a later saddle. The barrier counts from intermediate 1, in which other bonds have already changed, and so is that of the way on from there. Each method takes its own largest such value, among the sound states that it calculated, so in RPBE it's from the path's start to saddle 1.", "eV": {"r²SCAN+rVV10": 0.93, "HSE06-D3(BJ)": 0.98, "rev-vdW-DF2": 0.78, "RPBE": 0.63}, "agreement": "The slab's 3 methods with dispersion span 0.20 eV, or 22% of r²SCAN+rVV10's value.", "zero_point_term_to_add_eV": {"r²SCAN+rVV10": -0.01}}, {"quantity": "saddle's energy from the gas", "definition": "The energy of saddle 1 less that of the reactants apart. It's negative where the saddle lies below the gas's level.", "eV": {"r²SCAN+rVV10": -0.29, "HSE06-D3(BJ)": -0.35, "rev-vdW-DF2": -0.25, "RPBE": 0.48}, "agreement": "The slab's 3 methods with dispersion agree on the sign, and span 0.10 eV, or 34% of r²SCAN+rVV10's value. RPBE, without dispersion, has the opposite sign to r²SCAN+rVV10.", "zero_point_term_to_add_eV": {"r²SCAN+rVV10": 0.01}}, {"quantity": "reverse barrier", "definition": "The energy of saddle 1 less that of intermediate 1. It's the largest such rise on the way back from the path's end.", "eV": {"r²SCAN+rVV10": 2.83, "HSE06-D3(BJ)": 2.89, "rev-vdW-DF2": 2.53, "RPBE": 2.45}, "agreement": "The slab's 3 methods with dispersion span 0.36 eV, or 13% of r²SCAN+rVV10's value.", "zero_point_term_to_add_eV": {"r²SCAN+rVV10": -0.02}}, {"quantity": "largest rise", "definition": "Each method's own largest rise from one state to a later one, between the reactants and the products, among the states that it calculated. In r²SCAN+rVV10 it's from intermediate 1 to saddle 2.", "eV": {"r²SCAN+rVV10": 0.93, "HSE06-D3(BJ)": 0.98, "rev-vdW-DF2": 0.78, "RPBE": 0.63}, "agreement": "The slab's 3 methods with dispersion span 0.20 eV, or 22% of r²SCAN+rVV10's value.", "zero_point_term_to_add_eV": {"r²SCAN+rVV10": -0.01}}, {"quantity": "adsorption energy", "definition": "The energy of the path's start less that of the reactants apart. It's negative where the gas binds, before it reacts. Only places near the reacting sites were searched.", "eV": {"r²SCAN+rVV10": -0.8, "HSE06-D3(BJ)": -0.77, "rev-vdW-DF2": -0.77, "RPBE": -0.15}, "agreement": "The slab's 3 methods with dispersion agree on the sign, and span 0.03 eV, or 4% of r²SCAN+rVV10's value. RPBE, without dispersion, has the same sign as r²SCAN+rVV10.", "zero_point_term_to_add_eV": {"r²SCAN+rVV10": 0.01}}, {"quantity": "reaction energy", "definition": "The energy of the path's end less that of the reactants apart. It's negative where the step releases energy. The product is the minimum in which this path ends, and may not be the lowest.", "eV": {"r²SCAN+rVV10": -2.37, "HSE06-D3(BJ)": -2.41, "rev-vdW-DF2": -2.18, "RPBE": -1.65}, "agreement": "The slab's 3 methods with dispersion agree on the sign, and span 0.23 eV, or 10% of r²SCAN+rVV10's value. RPBE, without dispersion, has the same sign as r²SCAN+rVV10.", "zero_point_term_to_add_eV": {"r²SCAN+rVV10": 0.02}}], "rate_constants": {"about": "log₁₀ of rates in s⁻¹ over one saddle at one site, by harmonic transition-state theory. Each takes its method's energies, and r²SCAN+rVV10's quantum vibrations of the atoms that the zero-point terms cover, with those under 50 cm⁻¹ raised to that. The spread is that of the methods with dispersion. It isn't the whole error, since tunnelling, other paths, anharmonic motion and the other atoms' entropy are left out. None is given where a barrier is too low for the theory, or from a molecule that the method binds by under 3kT. They haven't been checked against measurements, and aren't rates of growth or etching.", "tables": [{"of": "From the gas over saddle 1. It's for a free site and an ideal gas at 1 Torr, and holds while adsorbed molecules mostly desorb again. None is given where they would mostly fill the site.", "rates": [{"celsius": 250, "log10_per_second": {"r²SCAN+rVV10": 4.2, "HSE06-D3(BJ)": null, "rev-vdW-DF2": 3.8, "RPBE": -3.3}}, {"celsius": 600, "log10_per_second": {"r²SCAN+rVV10": 3.4, "HSE06-D3(BJ)": 3.7, "rev-vdW-DF2": 3.2, "RPBE": -1.1}, "spread_in_decades": 0.5}]}, {"of": "From intermediate 1 over saddle 2. In RPBE another of the path's rises is larger, so there the step can be slower than this.", "rates": [{"celsius": 25, "log10_per_second": {"r²SCAN+rVV10": -3.2, "HSE06-D3(BJ)": -4.0, "rev-vdW-DF2": -0.6, "RPBE": 2.7}, "spread_in_decades": 3.4}, {"celsius": 250, "log10_per_second": {"r²SCAN+rVV10": 3.6, "HSE06-D3(BJ)": 3.1, "rev-vdW-DF2": 5.1, "RPBE": 7.0}, "spread_in_decades": 2.0}, {"celsius": 600, "log10_per_second": {"r²SCAN+rVV10": 7.2, "HSE06-D3(BJ)": 6.9, "rev-vdW-DF2": 8.1, "RPBE": 9.2}, "spread_in_decades": 1.2}]}, {"of": "Backwards from intermediate 1 over saddle 1.", "rates": [{"celsius": 25, "log10_per_second": {"r²SCAN+rVV10": -35.2, "HSE06-D3(BJ)": -36.3, "rev-vdW-DF2": -30.2, "RPBE": -28.8}, "spread_in_decades": 6.1}, {"celsius": 250, "log10_per_second": {"r²SCAN+rVV10": -14.7, "HSE06-D3(BJ)": -15.3, "rev-vdW-DF2": -11.8, "RPBE": -11.1}, "spread_in_decades": 3.5}, {"celsius": 600, "log10_per_second": {"r²SCAN+rVV10": -3.8, "HSE06-D3(BJ)": -4.2, "rev-vdW-DF2": -2.1, "RPBE": -1.6}, "spread_in_decades": 2.1}]}]}, "states": {"about": "All of these are r²SCAN+rVV10's, unless a key names another method. An atom's number is its place in the cell, and a bonded neighbour is any atom within about 1.3 times the sum of the covalent radii, which at a saddle can be a mere contact. Energies count from the surface before the step, with any arriving gas far away. An imaginary wavenumber is from DFT's curvature along a direction that the optimiser's model gave, so its size is a lower limit. A slab's gap and edges are those of the whole thin slab at its k-points, surface states and underside included, so they aren't the material's own. Those points omit Γ, so they can overstate even the slab's gap, and serve only to compare states. Where a molecule has no bound empty level, its LUMO is a state of its box. The dipole is the whole cell's, and is positive where its positive end is on top.", "in_order": [{"state": "the surface before the step", "is": "a minimum", "bonded_neighbours_Å": {"P43": "In28 2.52, In39 2.55, In37 2.55", "In49": "Br61 2.47, Br63 2.68, P55 2.58, P59 2.58"}, "bader_charges_e": {"P43": -0.89, "In49": 1.23}, "gap_eV": {"r²SCAN+rVV10": 1.76, "HSE06-D3(BJ)": 2.17}, "band_edges_from_the_vacuum_eV": {"r²SCAN+rVV10": {"highest_filled": -6.01, "lowest_empty": -4.25}, "HSE06-D3(BJ)": {"highest_filled": -6.24, "lowest_empty": -4.07}}, "dipole_e_Å": -0.28}, {"state": "the arriving gas", "is": "a molecule of Br₂", "lengths_Å": {"Br65–Br66": 2.29}, "bonded_neighbours_Å": {"Br65": "Br66 2.29", "Br66": "Br65 2.29"}, "bader_charges_e": {"Br65": 0.0, "Br66": 0.0}, "homo_lumo_gap_eV": {"r²SCAN+rVV10": 2.65, "HSE06-D3(BJ)": 3.71}}, {"state": "the path's start", "is": "a minimum", "energy_eV": -0.8, "lengths_Å": {"In49–Br65": 5.95, "Br65–Br66": 2.44, "P43–Br66": 4.61}, "bonded_neighbours_Å": {"P43": "In28 2.51, In37 2.55, In39 2.55", "In49": "Br61 2.47, Br63 2.65, P59 2.57, P55 2.59", "Br65": "Br66 2.44", "Br66": "Br65 2.44, In51 2.72, P55 2.84"}, "bader_charges_e": {"P43": -0.88, "In49": 1.23, "Br65": -0.16, "Br66": -0.09, "sum over the atoms from the gas": -0.25}, "gap_eV": {"r²SCAN+rVV10": 1.16, "HSE06-D3(BJ)": 1.61}, "dipole_e_Å": -0.41, "other_bonds_since_the_reactants": "In51–Br66 and P55–Br66 formed"}, {"state": "saddle 1", "is": "a saddle", "energy_eV": -0.29, "lengths_Å": {"In49–Br65": 5.34, "Br65–Br66": 2.36, "P43–Br66": 3.51}, "angles_deg": {"Br66–Br65–In49": 35}, "imaginary_wavenumber_per_cm": 57, "bonded_neighbours_Å": {"P43": "In28 2.55, In39 2.56, In37 2.57", "In49": "Br61 2.48, Br63 2.65, P55 2.60, P59 2.61", "Br65": "Br66 2.36", "Br66": "Br65 2.36, In51 3.05"}, "bader_charges_e": {"P43": -0.88, "In49": 1.22, "Br65": -0.06, "Br66": -0.09, "sum over the atoms from the gas": -0.14}, "gap_eV": {"r²SCAN+rVV10": 0.71, "HSE06-D3(BJ)": 1.25}, "dipole_e_Å": -0.27, "other_bonds_since_the_reactants": "In51–Br66 formed"}, {"state": "intermediate 1", "is": "a minimum", "energy_eV": -3.11, "lengths_Å": {"In49–Br65": 5.32, "Br65–Br66": 4.7, "P43–Br66": 2.27}, "bonded_neighbours_Å": {"P43": "Br66 2.27, In28 2.57, In37 2.58, In39 2.59", "In49": "Br61 2.48, Br63 2.62, Br66 3.19, P55 2.59, P59 2.63", "Br65": "In51 2.50", "Br66": "P43 2.27, In49 3.19"}, "bader_charges_e": {"P43": -0.36, "In49": 1.24, "Br65": -0.55, "Br66": -0.39, "sum over the atoms from the gas": -0.93}, "gap_eV": {"r²SCAN+rVV10": 1.68, "HSE06-D3(BJ)": 2.13}, "dipole_e_Å": -0.62, "other_bonds_since_the_reactants": "In49–Br66 and In51–Br65 formed"}, {"state": "saddle 2", "is": "a saddle", "energy_eV": -2.18, "lengths_Å": {"In49–Br65": 3.27, "Br65–Br66": 4.49, "P43–Br66": 2.27}, "angles_deg": {"Br66–Br65–In49": 45}, "imaginary_wavenumber_per_cm": 49, "bonded_neighbours_Å": {"P43": "Br66 2.27, In28 2.55, In37 2.59, In39 2.59", "In49": "Br61 2.47, Br63 2.49, Br66 3.17, P55 2.59", "Br65": "In51 2.58", "Br66": "P43 2.27, In49 3.17"}, "bader_charges_e": {"P43": -0.37, "In49": 1.31, "Br65": -0.56, "Br66": -0.41, "sum over the atoms from the gas": -0.97}, "gap_eV": {"r²SCAN+rVV10": 1.71, "HSE06-D3(BJ)": 2.17}, "dipole_e_Å": -0.68, "other_bonds_since_the_reactants": "In51–Br65 formed, and In49–P59 and In50–Br63 parted"}, {"state": "the path's end", "is": "a minimum", "energy_eV": -2.37, "lengths_Å": {"In49–Br65": 2.68, "Br65–Br66": 4.72, "P43–Br66": 2.26}, "bonded_neighbours_Å": {"P43": "Br66 2.26, In28 2.55, In39 2.59, In37 2.59", "In49": "Br63 2.47, Br61 2.48, Br65 2.68, P55 2.65", "Br65": "In49 2.68, In51 2.70", "Br66": "P43 2.26"}, "bader_charges_e": {"P43": -0.37, "In49": 1.35, "Br65": -0.53, "Br66": -0.38, "sum over the atoms from the gas": -0.91}, "gap_eV": {"r²SCAN+rVV10": 1.81, "HSE06-D3(BJ)": 2.25}, "dipole_e_Å": -0.68, "other_bonds_since_the_reactants": "In51–Br65 formed, and In49–P59 and In50–Br63 parted"}]}, "structures": {"about": "Positions in Å of the reacting groups and the atoms that hold them, with the vacuum along +z. The minima and saddles are r²SCAN+rVV10's. The slab is periodic in its plane, so two bonded atoms may be printed a cell apart.", "the path's start": "In28 4.16 11.63 10.52; In37 2.28 8.86 12.64; In39 6.04 8.85 12.64; P43 4.16 10.57 12.80; In49 4.07 13.56 15.81; In51 8.61 11.87 14.13; P55 6.39 13.45 14.66; P59 1.82 13.55 14.57; Br61 3.88 12.28 17.92; Br63 4.12 16.11 16.54; Br65 7.94 9.50 17.79; Br66 7.10 11.23 16.29", "saddle 1": "In28 4.19 11.65 10.54; In37 2.28 8.85 12.69; In39 6.11 8.77 12.61; P43 4.24 10.51 12.82; In49 4.11 13.61 15.81; In51 8.31 11.97 14.18; P55 6.37 13.70 14.54; P59 1.81 13.52 14.59; Br61 3.89 12.51 18.02; Br63 4.07 16.16 16.55; Br65 7.39 9.81 17.64; Br66 6.14 10.56 15.78", "saddle 2": "In28 4.16 11.82 10.33; In37 2.01 8.72 12.58; In39 6.37 8.72 12.60; P43 4.19 10.05 12.16; In49 4.85 13.03 16.55; In51 8.45 11.97 14.60; P55 6.50 13.75 14.69; P59 2.08 13.65 14.84; Br61 3.63 11.06 17.43; Br63 4.49 15.04 17.97; Br65 7.45 11.06 16.79; Br66 4.12 11.58 13.83", "the path's end": "In28 4.16 11.82 10.33; In37 2.01 8.74 12.59; In39 6.35 8.74 12.60; P43 4.19 10.11 12.22; In49 5.82 12.40 17.03; In51 8.52 12.05 14.42; P55 6.51 13.69 14.83; P59 2.05 13.66 14.84; Br61 3.85 10.93 17.36; Br63 6.29 13.80 19.01; Br65 7.87 10.70 16.66; Br66 4.17 11.63 13.90"}, "notes_on_the_results": {"doubts": ["The search met a form of the surface 0.16 eV below the one that it began from, and energies count from the lower. A state that doesn't share that form may be too high by about as much.", "One of the potential's lowest adsorbed complexes reacted as DFT relaxed it, by this step or another, so there may be a way with no barrier."]}, "run_times": ["search for the lowest product with the learned potential PET-MAD and D3(BJ), 4 runs (62 to 66 atoms): 99 to 173 s each on 16 vCPUs (AMD EPYC, Intel Xeon).", "r²SCAN+rVV10 relaxation, with the learned potential PET-MAD choosing the steps, 9 runs (60 to 66 atoms): 28 to 227 s each on 16 vCPUs (AMD EPYC, AMD EPYC 9755, Intel Xeon).", "r²SCAN+rVV10 single point, with a search for lower electronic states, 21 runs (60 to 66 atoms): 65 to 374 s each on 16 vCPUs (AMD EPYC, AMD EPYC 9755, Intel Xeon, Intel Xeon 6975P-C, Intel Xeon Platinum 8488C).", "r²SCAN+rVV10 relaxation of a molecule in the DFT code, with the learned potential PET-MAD choosing the steps (2 atoms): 9 s on 8 vCPUs (AMD EPYC).", "r²SCAN+rVV10 single point of a molecule in the DFT code, with a search for lower electronic states (2 atoms): 12 s on 8 vCPUs (AMD EPYC).", "relaxations with the learned potential PET-MAD and D3(BJ) (64 atoms): 84 s on 8 vCPUs (Intel Xeon).", "search for the step's paths with the learned potential PET-MAD and D3(BJ) (66 atoms): 2,983 s on 16 vCPUs (AMD EPYC).", "starts for a second search with the learned potential PET-MAD and D3(BJ) (66 atoms): 184 s on 8 vCPUs (AMD EPYC).", "searches for saddles and their ends with a learned potential, and not DFT (66 atoms): 50 s on one shared H100.", "r²SCAN+rVV10 search for saddles and their ends in the DFT code, with the learned potential PET-MAD choosing the steps, 6 runs (66 atoms): 515 to 3,942 s each on 16 vCPUs (AMD EPYC, AMD EPYC 9755, Intel Xeon 6975P-C).", "rev-vdW-DF2 single point of a molecule in the DFT code, with a search for lower electronic states (2 atoms): 9 s on 8 vCPUs (AMD EPYC).", "RPBE single point of a molecule in the DFT code, with a search for lower electronic states (2 atoms): 5 s on 8 vCPUs (AMD EPYC).", "HSE06-D3(BJ) single point of a molecule in the DFT code, with a search for lower electronic states (2 atoms): 8 s on 8 vCPUs (AMD EPYC).", "rev-vdW-DF2 single point, with a search for lower electronic states, 2 runs (64 to 66 atoms): 61 to 110 s each on 16 vCPUs (AMD EPYC, AMD EPYC 9755).", "RPBE single point, with a search for lower electronic states, 2 runs (64 to 66 atoms): 57 to 190 s each on 16 vCPUs (AMD EPYC, Intel Xeon Platinum 8488C).", "HSE06-D3(BJ) single point, with a search for lower electronic states, 2 runs (64 to 66 atoms): 20 to 24 s each on one H100.", "rev-vdW-DF2 single points on 4 structures in the DFT code, with a search for lower electronic states (66 atoms): 803 s on 16 vCPUs (Intel Xeon Platinum 8488C).", "RPBE single points on 4 structures in the DFT code, with a search for lower electronic states (66 atoms): 317 s on 16 vCPUs (AMD EPYC).", "HSE06-D3(BJ) single points on 4 structures in the DFT code, with a search for lower electronic states (66 atoms): 85 s on one H100.", "r²SCAN+rVV10 force constants by finite differences in the DFT code, 8 runs (64 to 66 atoms): 550 to 1,445 s each on 16 vCPUs (AMD EPYC, AMD EPYC 9755, Intel Xeon 6975P-C).", "r²SCAN+rVV10 force constants by finite differences in the DFT code (2 atoms): 21 s on 8 vCPUs (AMD EPYC).", "ωB97M-V single point, with a search for lower electronic states (66 atoms): 55 s on one H100.", "r²SCAN+rVV10 search for a saddle and its ends in the DFT code, with the learned potential PET-MAD choosing the steps, 2 runs (66 atoms): 278 to 355 s each on 16 vCPUs (AMD EPYC).", "rev-vdW-DF2 single points on 5 structures in the DFT code, with a search for lower electronic states (66 atoms): 383 s on 16 vCPUs (AMD EPYC).", "RPBE single points on 5 structures in the DFT code, with a search for lower electronic states (66 atoms): 254 s on 16 vCPUs (AMD EPYC).", "HSE06-D3(BJ) single points on 5 structures in the DFT code, with a search for lower electronic states (66 atoms): 90 s on one H100."]}